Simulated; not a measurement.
{"formula": "CsNd2Ag3Te5", "space_group": "Cmcm", "property": "orbital make-up of the electronic states", "method": {"name": "r²SCAN+rVV10, with Löwdin's projections of the states", "program": "our DFT code", "known_error": "In our tests on 61 crystals, our DFT code and VASP agreed within 0.05 eV on a centre and 1 point on a share nine times in ten, but another choice of orbitals often changes a share by 10 to 60% of itself, and typically moves a centre by 0.1 eV, or by 0.3 for an early metal's d and 0.7 for a metal's p."}, "notes": ["Our DFT code projects the states on free atoms' orbitals, made orthogonal by Löwdin's method, and our own script averages over energy, so counts and shares are approximate.", "A shell's centre is the mean energy of the middle 80% of its filled states, over all its element's atoms, and its marks are the means around their 10% and 90% points. Its count includes its share of the bonds, so a formally empty shell has one too.", "Energies are from the valence-band top, and states are counted down to −12 eV, or −17 for Cs 5p, Nd 5d, Te 5s and Te 5p. A shell may have gaps between its marks, so its centre is a mean and needn't be a level. Weight in a distant band can pull a mark far out, and the centre too.", "The shares of the highest filled and the lowest empty state are means over any states that are degenerate with them. Those within 0.3 eV can differ, since a flatter band nearby can outweigh that state.", "The rest of the states lies in shells that aren't named, such as most elements' outer s, or in no orbital, as between the atoms. Most metals' empty p shells aren't projected on, so their neighbours' counts and shares take in part of that weight.", "The empty d shell of Cs isn't projected on, so the other atoms' shares take in part of that weight.", "The d shell of Nd is wide enough to take in part of the neighbours' states, so its weight in the filled states can be too high.", "These states are calculated without spin–orbit coupling, which would split Cs 5p and Te 5p.", "The remaining notes are on the crystal's structure and ground state.", "Nd is calculated as trivalent, with its 4f electrons held in the core, so their moment and levels are left out. Its PAW file is pslibrary's, regenerated with an added f projector that was set by agreement with VASP.", "r²SCAN+rVV10 puts Cu's and Ag's filled d levels too high, so such a compound's gap is typically 0.6 to 1.1 eV too narrow, and can close.", "With spin–orbit coupling a gap in r²SCAN+rVV10 is usually too narrow, so it needn't be nearer the real one than the gap without.", "The ground state's values with spin–orbit coupling are our DFT code's without it, plus the changes that VASP finds in r²SCAN, since our DFT code can't add it with our PAW files that hold 4f electrons in the core."], "caution": "The crystal's structure or ground state is in some doubt; see the notes after the results.", "values": {"filled_shells": {"Cs 5p": {"electrons_per_atom": 6.0, "centre_eV": -8.64, "lower_mark_eV": -8.8, "upper_mark_eV": -8.5}, "Ag 4d": {"electrons_per_atom": 9.9, "centre_eV": -4.28, "lower_mark_eV": -4.9, "upper_mark_eV": -2.7}, "Nd 5d": {"electrons_per_atom": 2.0, "centre_eV": null, "lower_mark_eV": null, "upper_mark_eV": -1.2}, "Te 5s": {"electrons_per_atom": 1.8, "centre_eV": -10.98, "lower_mark_eV": -11.3, "upper_mark_eV": -8.8}, "Te 5p": {"electrons_per_atom": 4.7, "centre_eV": -2.36, "lower_mark_eV": -4.6, "upper_mark_eV": -0.9}}, "shares_within_0.3_eV_of_the_valence_band_top_percent": {"Te 5p": 81, "Ag 4d": 13, "Nd 5d": 4, "the rest": 3}, "shares_within_0.3_eV_of_the_conduction_band_bottom_percent": {"Nd 5d": 69, "Te 5p": 12, "Ag 4d": 3, "Te 5s": 2, "the rest": 15}, "shares_of_the_highest_filled_state_percent": {"Te 5p": 85, "Ag 4d": 13, "the rest": 2}, "shares_of_the_lowest_empty_state_percent": {"Nd 5d": 64, "Te 5p": 10, "Te 5s": 3, "Ag 4d": 3, "the rest": 20}}, "structure": {"cell": {"a": 4.612, "b": 16.144, "c": 18.847}, "sites": [["Cs", "4c", 0, 0.0583, 0.25], ["Ag", "4c", 0, 0.34, 0.25], ["Ag", "8f", 0, 0.4146, 0.5277], ["Nd", "8f", 0, 0.1909, 0.5935], ["Te", "4c", 0, 0.7443, 0.25], ["Te", "8f", 0, 0.1714, 0.0731], ["Te", "8f", 0, 0.4411, 0.1209]], "relaxed_in": "r²SCAN+rVV10", "starting_structure": "a measured one from the Crystallography Open Database"}, "ground_state": {"method": "r²SCAN+rVV10", "program": "our DFT code", "energy_above_hull_meV_per_atom": 0, "magnetic_order_without_4f_moments": "none"}, "notes_on_the_results": {"notes": ["Part of Nd 5d lies far down, among the s bands, which pull its lower mark down to −8.6 eV, and can pull its centre too, which comes out at −2.81 eV, so neither is given as a value.", "The highest energy at which Cs 5p holds most of the states is −8.53 eV, and the next band begins 3.30 eV above that.", "The remaining notes are on the crystal's structure and ground state.", "The ground state's band edges weren't searched for again with spin–orbit coupling, so its gap with that may be too wide."]}, "run_times": {"this_property": ["Our DFT code, r²SCAN+rVV10 single point with density of states (22 atoms, 108 k-points, 507-point k-mesh for the density of states): 4.5 min on 16 vCPUs (AMD EPYC)."]}}